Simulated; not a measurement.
{"formula": "Mg3Nb2O8", "space_group": "Cmce", "property": "electronic permittivity and Born charges", "method": {"name": "HSE06 perturbation theory, with the ions held, on the structure from r²SCAN", "program": "dft", "known_error": "In our tests of HSE06 on 19 crystals without moments, the electronic permittivity was typically 2% from the measured one, and at worst 35% too low."}, "notes": ["The indices and the reflectance, at normal incidence, hold well below the gap and above the vibrations, and the polarisability is by Clausius and Mossotti's relation. A single permittivity is a mean over directions, and the single index and the reflectance follow from the mean electronic permittivity. The principal indices are listed lowest first, and the birefringence is their spread.", "Tensors have x along a and y in the plane of a and b, and a Born tensor is that of the atom at its site's listed position, with a row for each direction of the field. An element's sites are numbered in the structure's order.", "The structure's stability wasn't tested in HSE06.", "The remaining notes are on the crystal's structure and ground state.", "In a wide-gap oxide of Ti, V, Nb, Ta, Mo or W, the gap in r²SCAN is typically 0 to 15% below the measured edge of absorption, by our tests."], "structure": {"cell": {"a": 6.124, "b": 11.861, "c": 8.574}, "sites": [["Mg", "4a", 0, 0, 0], ["Mg", "8e", 0.25, 0.1305, 0.25], ["Nb", "8f", 0, 0.1246, 0.6176], ["O", "8f", 0, 0.0012, 0.2423], ["O", "8f", 0, 0.2434, 0.2322], ["O", "16g", 0.2418, 0.1162, 0.4917]], "relaxed_in": "r²SCAN", "starting_structure": "a guess, made by putting other elements into another crystal's structure, and relaxing or resizing it with learned potentials"}, "values": {"electronic_permittivity": 3.3, "refractive_index": 1.82, "principal_refractive_indices": [1.812, 1.813, 1.825], "birefringence": 0.012, "reflectance_below_the_gap": 0.084, "electronic_polarisability_Å3_per_formula_unit": 16.1, "electronic_permittivity_tensor": [[3.28, 0, 0], [0, 3.29, 0], [0, 0, 3.33]], "born_charges_e": [{"site": "Mg1", "mean": 2.43, "tensor": [[3.0, 0, 0], [0, 1.93, -0.36], [0, -0.58, 2.36]]}, {"site": "Mg2", "mean": 2.41, "tensor": [[2.05, 0, -0.55], [0, 2.74, 0], [0.03, 0, 2.45]]}, {"site": "Nb", "mean": 4.17, "tensor": [[4.05, 0, 0], [0, 4.17, 0.11], [0, 0.16, 4.28]]}, {"site": "O1", "mean": -2.07, "tensor": [[-1.49, 0, 0], [0, -2.49, 0.84], [0, 1.04, -2.22]]}, {"site": "O2", "mean": -1.96, "tensor": [[-1.35, 0, 0], [0, -2.85, 0.87], [0, 1.05, -1.67]]}, {"site": "O3", "mean": -1.89, "tensor": [[-2.38, 0.14, 0.96], [0.18, -1.27, -0.02], [0.86, -0.18, -2.01]]}]}, "ground_state": {"method": "r²SCAN", "program": "dft", "energy_above_hull_meV_per_atom": 46, "magnetic_order": "none"}, "run_times": {"this_property": ["HSE06 single point (26 atoms, 12 k-points): 18 s on 16 vCPUs (AMD EPYC).", "HSE06 DFPT permittivity and Born charges with their ground state (26 atoms, 12 k-points): 7.0 min on 16 vCPUs (AMD EPYC).", "Together these used 1.9 vCPU-hours."]}}